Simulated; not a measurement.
{"formula": "Sr2Bi2O5", "space_group": "Pnma", "property": "relaxed structure and ground state", "method": {"name": "B3LYP", "program": "dft", "in_general": "The crystal is relaxed with density functional theory in a plane-wave PAW code, using B3LYP, a hybrid functional that was fitted to molecules, with a fifth of exact exchange, with spin. DFT starts from a learned potential's guess (PET-MAD or PET-OMat) where that lies near the starting structure, and from the starting structure too where the guess goes far. A few collinear magnetic orders are tried wherever a moment survives, and the relaxation keeps the starting symmetry unless such an order lowers it. All this is at 0 K, for perfectly ordered crystals, without zero-point energy, spin–orbit coupling, a Hubbard U or long-range dispersion forces. Here r²SCAN relaxes each crystal first and searches its magnetic orders. B3LYP then relaxes it again on a coarser k-mesh, and its energy is corrected to the usual mesh by the change that r²SCAN shows between the two. In HSE06, where we tested it, that leaves an error of about 2 meV per atom in an insulator, and up to 20 in a metal. Where both functionals give a crystal no moments and a gap of over 0.15 eV, and r²SCAN shows that the coarser mesh displaces its structure, that is corrected in the same way.", "caveats": ["Spin–orbit coupling, which is left out, may narrow this gap. In our tests on 266 insulators with bismuth, pooled over methods from PBE and r²SCAN to hybrids and G₀W₀, it took 0.45 eV off the gap in the median, and up to 1.7.", "It has also been described in Cmcm. This is the ordered structure in its subgroup Pnma."]}, "values": {"volume_Å3_per_atom": 20.26, "density_g_per_cm3": 6.13, "formation_energy_eV_per_atom": -2.1, "band_gap_eV": 3.73, "least_direct_gap_eV": 3.76, "magnetic_order": "none"}, "structure": {"cell": {"a": 15.156, "b": 6.206, "c": 7.757}, "sites": [["Sr", "4c", 0.0513, 0.25, 0.1238], ["Sr", "4c", 0.0626, 0.25, 0.6266], ["Bi", "4c", 0.317, 0.25, 0.3725], ["Bi", "4c", 0.3235, 0.25, 0.8813], ["O", "4c", 0.2691, 0.25, 0.6289], ["O", "8d", 0.0834, 0.5104, 0.3687], ["O", "8d", 0.0894, 0.5108, 0.8809]], "relaxed_in": "B3LYP", "starting_structure": "a calculated one from the Materials Project", "before_relaxation": {"space_group": "Pnma", "cell": {"a": 14.326, "b": 6.208, "c": 7.675}, "sites": [["Sr", "4c", 0.0527, 0.25, 0.123], ["Sr", "4c", 0.0654, 0.25, 0.6266], ["Bi", "4c", 0.3068, 0.25, 0.3675], ["Bi", "4c", 0.314, 0.25, 0.884], ["O", "4c", 0.2551, 0.25, 0.6278], ["O", "8d", 0.0874, 0.5091, 0.3671], ["O", "8d", 0.0938, 0.5101, 0.882]]}}, "notes_on_the_results": {"notes": ["Relaxed Sr₂Bi₂O₅: space group Pnma, 36 atoms in the primitive cell, 20.26 Å³ per atom, 6.13 g/cm³", "Neighbours: Sr1 has 6 O (2 at 2.54, 2 at 2.55 and 2 at 2.60 Å) [distorted SrO₆ trigonal prism]. Sr2 has 7 O (6 at 2.58 to 2.67 and 1 at 3.13 Å). Bi1 and Bi2 have 3 O at 2.05 to 2.12 Å [BiO₃ trigonal pyramid]. O1 has 2 Bi at 2.12 Å (137° apart) and 1 Sr at 3.13 Å. O2 and O3 have 1 Bi at 2.05 Å and 3 Sr at 2.54 to 2.67 Å. The shortest Sr–Bi distance is 3.55 Å, Bi–Bi 3.76 Å and Sr–Sr 3.86 Å.", "Formation energy: −2.100 eV per atom, from fcc Sr (space group Fm-3m), rhombohedral Bi (space group R-3m) and O₂ molecules.", "Magnetism: no moments.", "r²SCAN had relaxed the crystal to 18.96 Å³ per atom.", "Band gap (B3LYP): 3.73 eV, indirect, from Γ to a point near k = (0, 0.27, 0). At their nearest, the two edges' k-points lie 0.27 Å⁻¹ apart. The least direct gap is 3.76 eV, at Γ. Spin–orbit coupling, which is left out, may narrow this gap. In our tests on 266 insulators with bismuth, pooled over methods from PBE and r²SCAN to hybrids and G₀W₀, it took 0.45 eV off the gap in the median, and up to 1.7. On this structure r²SCAN's gap is 2.74 eV, and its least direct gap is 2.77 eV. Here k is in the reciprocal axes of the conventional cell."]}, "run_times": {"this_calculation": ["The learned potential PET-MAD, first guess at the structure, which DFT may not use (36 atoms): 17 s on 4 vCPUs (Intel Xeon).", "r²SCAN single point, 3 runs (36 atoms): from 14 s to 18 s (both of those: 60 k-points) on 16 vCPUs (AMD EPYC), summing to 48 s.", "r²SCAN single point (36 atoms, 8 k-points): 14 s on 4 vCPUs (AMD EPYC).", "r²SCAN relaxation (36 atoms, 18 k-points, 5 steps): 14 s on 16 vCPUs (AMD EPYC).", "B3LYP relaxation (36 atoms, 8 k-points, 7 steps): 2.9 min on 16 vCPUs (Intel Xeon).", "r²SCAN single point with band energies, 2 runs (36 atoms, 18 k-points): 11 s (bands at 11 k-points) and 41 s (bands at 36 k-points) on 16 vCPUs (AMD EPYC).", "B3LYP single point with band energies (36 atoms, 18 k-points, bands at 1 k-point): 38 s on 32 vCPUs (AMD EPYC).", "Together these used 99 vCPU-minutes."]}}